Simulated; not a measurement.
{"film": "amorphous In–Ga–Zn oxide (In:Ga:Zn = 1:3:6)", "defect": "one added H", "method": "Plane-wave PAW DFT in VASP 6.6.1, with the potentials In_d, Ga_d_GW, Zn, O and H, at 450 eV, in a periodic amorphous cell of about 72 metal atoms, made self-consistent at the one k-point (¼, ¼, ¼). Each run begins with a rough one in PBEsol, which in a charged cell gives a BRMIX warning, as it starts from neutral atoms. Every run is a single point at a structure that r²SCAN relaxed in our DFT code, in a cell that a learned potential had quenched. A defect's structure is a minimum from a search about one site. It needn't be the lowest there, nor its charge the stable one. The cell has one defect for about 100 O, and a uniform background cancels any charge. Its O are matched to the perfect film's by the least movement, which also names any vacant site, and a distance from the defect is from the nearest of that site and its H. r²SCAN and LAK are meta-GGAs, and HSE06 is a screened hybrid. A quadrupole coupling, as NMR sees it, is C_Q = eQV_zz/h, where V_zz is the largest principal value in size of the electric field gradient at the nucleus, with the atoms at rest and no spin. η is that tensor's asymmetry, from 0 to 1, and near 1 the sign of C_Q means little. Q is 2.85783 for ²H, −25.58 for ¹⁷O, 772 for ¹¹⁵In, 107 for ⁷¹Ga and 122 for ⁶⁷Zn, in mb (Pyykkö, Mol. Phys. 116, 1328, 2018), the last good to 8%. The cores are frozen, so their polarisation is left out. The atoms described are any H, any hydroxyl's O, the nearest metal to any H on metal and, where electrons are trapped, the nearby metal or pair of metals whose spheres gain most s electrons in r²SCAN. Beside an H, those must also match the metals that hold the electrons in our DFT code. If that leaves no O or no metal, the most changed one is added, which is that within 4 Å whose 1s level the defect moves most, up or down. In, Ga and Zn count as bonded to O within 2.65, 2.35 and 2.5 Å, and to H within 2.45, 2.2 and 2.25, and H to O within 1.3.", "film's_making": "The film is modelled by 8 cubic, periodic and stoichiometric cells of 154 atoms, with no surface and no hydrogen of their own. A learned potential cooled each from a melt, at 10 K/ps from 1,900 to 700 K, at no pressure. r²SCAN relaxed the cells to zero pressure, though a cube keeps a shear stress of about 1 GPa, and aged them: it put a vacancy (neutral, and +2) or a proton at each O, or a hydride beside each metal atom, relaxed, undid that and relaxed again, and kept any form that was over 0.04 eV lower with no O–O or metal–metal bond. A wider search can still find lower ones. A sputtered or ALD film isn't made so, and its structure may differ.", "known_errors": "Against PySCF's r²SCAN with all electrons in 11 small molecules, the gradients at In, Ga and Zn were on average 10 to 12% too small with the usual potentials, and 2 to 4% with semicore ones, which free the next s and p shells. With either they were about 4% too small at O, and 3% too large at H. In four cells of amorphous InGaZnO₄, semicore potentials raised In's by 10%, Ga's by 9% and Zn's by 4%. No value here is corrected for that. In five defects' cells with the usual potentials, a cutoff of 600 eV or four k-points moved an element's in r²SCAN by under 1% on average. No larger cell was tried, and no second code has repeated a film.", "lab_check": "Against seven measured couplings of Zn, Ga and O in crystalline oxides and hydroxides, r²SCAN's median miss was 20%, which misses our bar of 15%, LAK's 20% and HSE06's 18%. r²SCAN's were 20 to 26% too small at three Ga, 43% at the one Zn, and up to 17% too large at three O. With semicore potentials, which we tried afterwards, its median miss was 18%. We found none at In or H, or in a film.", "series": "Quadrupole couplings: added H atoms in amorphous In–Ga–Zn oxide (In:Ga:Zn = 1:3:6)", "cell": {"name": "cell 2, site 80", "atoms_with_no_defect": "In7 Ga21 Zn42 O84", "side_Å": 12.38, "film's_density_g/cm³": 5.44}, "charge": "+1", "hydrogen_is": "a hydroxyl", "atoms_within_4_Å_of_the_defect_or_described_below,_by_their_numbers_in_this_cell,_xyz_in_Å": "H 154: 0.00 0.00 0.00; O 77: 0.31 -0.94 0.18; O 111: -0.21 1.55 -0.74; Zn 44: 0.38 -1.52 -1.85; Zn 56: 2.16 -0.68 0.97; O 142: -2.62 0.00 -0.29; Zn 28: -1.84 0.97 -1.72; Ga 20: -0.65 2.75 0.55; In 2: -0.62 -2.04 1.95; O 148: -0.95 -0.44 -2.77; Zn 55: 0.83 1.56 -2.49; Zn 68: -2.39 -1.84 -0.59; O 72: -0.67 2.12 2.34; O 76: 1.91 -0.04 -2.62; O 89: 2.35 0.90 2.09; O 70: -0.80 -0.44 3.26; O 115: -1.16 -3.01 -1.59; Zn 62: 0.90 1.08 3.34; Zn 32: 2.43 2.53 1.02; Zn 53: -2.25 0.97 2.72; O 80: 1.97 -2.14 2.31; O 87: 3.67 -0.87 -0.20; O 95: -2.59 -2.47 1.27; Zn 36: 3.50 0.55 -1.60; O 75: 0.89 3.81 0.58; O 137: 0.05 -3.82 1.14", "nuclei": [{"nucleus": "²H of atom 154", "is": "a hydroxyl's H", "neighbours_(and_how_many_O_each_metal_has)": "nearest O at 1.002 and 1.73 Å; its O has Zn at 2.03 Å (4 O), Zn at 2.11 Å (5 O), In at 2.28 Å (5 O)", "C_Q_MHz": {"r²SCAN": 0.193, "LAK": 0.191, "HSE06": 0.193}, "η": {"r²SCAN": 0.04, "LAK": 0.05, "HSE06": 0.04}}, {"nucleus": "¹⁷O of atom 77", "is": "a hydroxyl's O", "neighbours_(and_how_many_O_each_metal_has)": "Zn at 2.03 Å (4 O), Zn at 2.11 Å (5 O), In at 2.28 Å (5 O); H at 1.002 Å", "from_the_defect_Å": 1.0, "in_the_perfect_film": "Zn at 1.92 Å (4 O), Zn at 1.94 Å (5 O), In at 2.08 Å (5 O)", "moved_from_there_Å": 0.15, "in_the_perfect_film_in_r²SCAN": {"C_Q_MHz": 5.31, "η": 0.44}, "C_Q_MHz": {"r²SCAN": -3.77, "LAK": -4.06, "HSE06": -3.84}, "η": {"r²SCAN": 0.27, "LAK": 0.26, "HSE06": 0.28}}, {"nucleus": "¹¹⁵In of atom 2", "is": "the most changed metal within 4 Å", "neighbours": "O at 2.06, 2.07, 2.13, 2.28 and 2.62 Å; nearest metal Zn at 3.10 Å", "from_the_defect_Å": 2.89, "in_the_perfect_film": "O at 2.08, 2.10, 2.11, 2.14 and 2.63 Å; nearest metal Zn at 3.01 Å", "moved_from_there_Å": 0.14, "in_the_perfect_film_in_r²SCAN": {"C_Q_MHz": 243, "η": 0.66}, "C_Q_MHz": {"r²SCAN": -358, "LAK": -355, "HSE06": -381}, "η": {"r²SCAN": 0.91, "LAK": 0.9, "HSE06": 0.91}}], "other_atoms_within_4_Å": {"columns": "the atom (and its neighbours), its distance from the defect in Å, C_Q in MHz in the perfect film in r²SCAN, the same here in r²SCAN, LAK and HSE06, and η here in r²SCAN", "rows": ["O 111 (GaZn2) 1.73 -5.09 -4.08 -3.89 -4.24 0.32", "Zn 44 (5 O) 2.42 21.4 -21.6 -22.1 -22.3 0.29", "Zn 56 (4 O) 2.46 16.8 13.7 14.1 14.1 0.75", "O 142 (GaZn2) 2.64 3.09 2.95 -2.67 3.14 0.92", "Zn 28 (4 O) 2.69 7.9 12.7 13.0 13.0 0.92", "Ga 20 (4 O) 2.88 20.3 -16.7 -16.7 -17.5 0.93", "O 148 (GaZn2) 2.96 4.76 4.87 4.64 4.99 0.68", "Zn 55 (4 O) 3.05 -16.5 -14.7 -14.9 -15.3 0.06", "Zn 68 (4 O) 3.07 -27.6 25.9 26.2 26.2 0.88", "O 72 (Ga2Zn2) 3.23 2.85 2.68 2.58 2.77 0.57", "O 76 (GaZn3) 3.24 3.63 3.62 3.42 3.73 0.94", "O 89 (Zn4) 3.27 0.72 -0.48 0.47 -0.49 0.87", "O 70 (InZn3) 3.38 3.30 3.68 3.42 3.87 0.86", "O 115 (GaZn3) 3.60 2.44 2.02 1.89 2.14 0.63", "Zn 62 (5 O) 3.63 -14.8 -15.5 -15.8 -16.0 0.61", "Zn 32 (4 O) 3.65 20.4 20.0 20.3 20.5 0.21", "Zn 53 (4 O) 3.66 37.5 38.0 38.8 38.1 0.51", "O 80 (InGaZn2) 3.71 2.85 2.56 2.36 2.71 0.65", "O 87 (Zn4) 3.78 1.37 1.61 1.59 1.64 0.28", "O 95 (In2Zn2) 3.80 -1.92 2.06 2.00 -2.14 0.89", "Zn 36 (4 O) 3.88 17.1 17.3 17.5 17.6 0.23", "O 75 (GaZn3) 3.95 3.01 3.27 3.09 3.41 0.47", "O 137 (InGaZn2) 3.99 -2.54 -3.19 -3.02 -3.36 0.27"]}, "run_times": ["r²SCAN ground state, with core levels and field gradients, in VASP, 2 runs (154 to 155 atoms): 357 to 486 s each on 16 vCPUs (Intel Xeon).", "LAK ground state, with core levels and field gradients, in VASP (155 atoms): 681 s on 16 vCPUs (Intel Xeon).", "HSE06 ground state, with core levels and field gradients, in VASP (155 atoms): 2,433 s on 16 vCPUs (Intel Xeon)."]}